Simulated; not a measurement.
{"formula": "YScAu2Ge2", "space_group": "P3m1", "property": "band gap", "method": {"name": "HSE06, without phonons or spin–orbit coupling, but for the values that name the coupling", "program": "dft", "known_error": "In our tests HSE06 closed several narrow gaps, of up to 0.3 eV, and an optical one of 0.75 eV. A zero can also be false where the real crystal has a lower symmetry."}, "values": {"band_gap_eV": 0.0, "band_gap_with_spin_orbit_eV": 0.0}, "structure": {"cell": {"a": 4.374, "c": 7.158}, "sites": [["Y", "1a", 0, 0, 0], ["Sc", "1a", 0, 0, 0.4989], ["Au", "1b", "1/3", "2/3", 0.3109], ["Au", "1c", "2/3", "1/3", 0.7742], ["Ge", "1b", "1/3", "2/3", 0.6958], ["Ge", "1c", "2/3", "1/3", 0.2142]], "relaxed_in": "r²SCAN", "starting_structure": "a calculated one from the Open Quantum Materials Database"}, "ground_state": {"method": "r²SCAN", "program": "dft", "energy_above_hull_meV_per_atom": 3, "band_gap_eV": 0.0, "band_gap_with_spin_orbit_eV": 0.0, "magnetic_order": "none"}, "notes_on_the_results": {"notes": ["The valence and conduction bands overlap, by at least 0.58 eV.", "When HSE06 is made self-consistent with spin–orbit coupling, any gap is still under 0.05 eV."]}, "run_times": {"this_property": ["HSE06 single point with band energies (6 atoms, 144 k-points, bands at 5 k-points): 31 s on 16 vCPUs (AMD EPYC).", "HSE06+SOC single point with band energies (6 atoms, 144 k-points, bands at 1 k-point): 2.6 min on 16 vCPUs (AMD EPYC).", "Together these used 49 vCPU-minutes."]}}